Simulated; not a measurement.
{"formula": "K6PbBr8", "space_group": "R-3", "property": "orbital make-up of the electronic states", "method": {"name": "r²SCAN+rVV10, with Löwdin's projections of the states", "program": "our DFT code", "known_error": "In our tests on 61 crystals, our DFT code and VASP agreed within 0.05 eV on a centre and 1 point on a share nine times in ten, but another choice of orbitals often changes a share by 10 to 60% of itself, and typically moves a centre by 0.1 eV, or by 0.3 for an early metal's d and 0.7 for a metal's p."}, "notes": ["Our DFT code projects the states on free atoms' orbitals, made orthogonal by Löwdin's method, and our own script averages over energy, so counts and shares are approximate.", "A shell's centre is the mean energy of the middle 80% of its filled states, over all its element's atoms, and its marks are the means around their 10% and 90% points. Its count includes its share of the bonds, so a formally empty shell has one too.", "Energies are from the valence-band top, and states are counted down to −17 eV. A shell may have gaps between its marks, so its centre is a mean and needn't be a level. Weight in a distant band can pull a mark far out, and the centre too.", "The shares of the highest filled and the lowest empty state are means over any states that are degenerate with them. Those within 0.3 eV can differ, since a flatter band nearby can outweigh that state.", "The rest of the states lies in shells that aren't named, such as most elements' outer s, or in no orbital, as between the atoms. Most metals' empty p shells aren't projected on, so their neighbours' counts and shares take in part of that weight.", "These states are calculated without spin–orbit coupling, which would split Br 4p and Pb 6p.", "The remaining notes are on the crystal's structure and ground state.", "Without spin–orbit coupling, the gap in r²SCAN+rVV10 of a halide of Tl or Pb is typically about 10% too narrow.", "With spin–orbit coupling a gap in r²SCAN+rVV10 is usually too narrow, so it needn't be nearer the real one than the gap without."], "values": {"filled_shells": {"K 3p": {"electrons_per_atom": 6.0, "centre_eV": -12.06, "lower_mark_eV": -12.2, "upper_mark_eV": -11.9}, "Pb 6s": {"electrons_per_atom": 2.0, "centre_eV": -6.09, "lower_mark_eV": -7.3, "upper_mark_eV": 0.0}, "Pb 6p": {"electrons_per_atom": 1.4, "centre_eV": null, "lower_mark_eV": null, "upper_mark_eV": -2.0}, "Br 4p": {"electrons_per_atom": 5.7, "centre_eV": -1.01, "lower_mark_eV": -2.0, "upper_mark_eV": -0.2}}, "shares_within_0.3_eV_of_the_valence_band_top_percent": {"Br 4p": 94, "Pb 6s": 4, "the rest": 2}, "shares_within_0.3_eV_of_the_conduction_band_bottom_percent": {"Pb 6p": 60, "Br 4p": 16, "the rest": 24}, "shares_of_the_highest_filled_state_percent": {"Br 4p": 81, "Pb 6s": 17, "the rest": 1}, "shares_of_the_lowest_empty_state_percent": {"Pb 6p": 53, "Br 4p": 14, "the rest": 33}}, "structure": {"cell": {"a": 9.633, "c": 19.379}, "sites": [["K", "18f", 0.0143, 0.4002, 0.922], ["Pb", "3a", 0, 0, 0], ["Br", "6c", 0, 0, 0.3386], ["Br", "18f", 0.0095, 0.2617, 0.089]], "relaxed_in": "r²SCAN+rVV10", "starting_structure": "a calculated one from the Alexandria database"}, "ground_state": {"method": "r²SCAN+rVV10", "program": "our DFT code", "energy_above_hull_meV_per_atom": 32, "magnetic_order": "none"}, "notes_on_the_results": {"notes": ["Part of Pb 6p lies far down, among the s bands, which pull its lower mark down to −13.5 eV, and can pull its centre too, which comes out at −3.39 eV, so neither is given as a value.", "The highest energy at which K 3p holds most of the states is −11.81 eV, and the next band begins 4.95 eV above that."]}, "run_times": {"this_property": ["Our DFT code, r²SCAN+rVV10 single point with density of states (15 atoms, 4×4×4 k-mesh, 8×8×8 k-mesh for the density of states): 20 s on 16 vCPUs (AMD EPYC)."]}}